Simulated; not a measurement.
{"formula": "HfSiO4", "space_group": "I4_1/amd", "property": "a dopant's or impurity's charge states, levels and formation energy", "of": {"defect": "C on O's site"}, "series": ["Guests on O's site in HfSiO4 (I4_1/amd)", "C on O's site in different crystals"], "results": {"r²SCAN": {"method": {"name": "r²SCAN supercell at one k-point, searched from several starting structures in PBEsol, corrected for its size, and set against HSE06's band edges, with the energies of the states that are stable or nearly so from a larger supercell of 252 atoms", "program": "VASP 6.6.1 for the supercells and the alignment of the band edges, and our DFT code for the host's permittivities, gap in HSE06 and competing phases, with our own scripts for the search, the relaxations and the size correction", "known_error": "As it's run here, against 16 measured levels of s and p elements on a site (12 in Si or Ge), this method was 0.09 eV off on average, or 7% of the gap (34% at worst), where guessing mid-gap is 31% off. That passed our mark. It gave no value for 2 more. The tests of the method as it's run here weren't blind: the calculation, and our rules for which values count, were refined after results on those cases had been seen, though nothing was fitted to them. Formation energies were checked only for 8 interstitial 3d metals in Si, and were 0.43 eV (16%) from measured ones on average, and mostly too low.", "formation_energies": "They are VASP's, all lowered by 0.02 eV, which is our DFT code's difference from it on single points at a charge of −1, each with its own elements. That is because VASP's PAW files here are lighter. At a charge of +6 the shifted energy still lies about 0.43 eV above our DFT code's."}, "values": {"host_band_gap_in_HSE06_eV": 7.25, "stable_charges": null, "transition_levels": [{"charges": "+6/+4", "below_conduction_band_eV": 6.1}, {"charges": "+4/+2", "above_valence_band_eV": null, "below_conduction_band_eV": null}, {"charges": "+2/+1", "above_valence_band_eV": null, "below_conduction_band_eV": null}, {"charges": "+1/0", "above_valence_band_eV": 2.67, "below_conduction_band_eV": 4.57}, {"charges": "0/-1", "above_valence_band_eV": 3.58, "below_conduction_band_eV": 3.67}, {"charges": "-1/-2", "above_valence_band_eV": 4.66, "below_conduction_band_eV": 2.58}], "formation_energy_with_fermi_level_at_valence_band_top_eV": {"+6": -8.2, "+4": -5.92, "+2": null, "+1": 1.95, "0": 4.62, "-1": 8.2, "-2": 12.86}, "formation_energy_with_fermi_level_in_mid_gap_eV": 4.58, "growth_for_these_energies": {"favours_the_defect": "most", "chemical_potentials_from_elements_at_0_K_eV": {"C": 0.0, "O": -4.36}, "in_equilibrium_with": ["elemental C", "solid SiC from the Materials Project", "solid HfO₂ from the Materials Project"]}, "unpaired_electrons": {"+6": 0, "+4": 0, "+2": 0, "+1": 1, "0": 2, "-1": 1, "-2": 0}, "capture_of_a_carrier": {"charge_before": 0, "captures": "electron", "zero_phonon_line_eV": 3.67, "relaxation_energy_eV": 1.09, "mean_phonon_energy_meV": 71, "huang_rhys_factor": 15.4, "classical_barrier_to_nonradiative_capture_eV": 1.53, "emission_peak_if_radiative_eV": 2.58, "emission_width_at_300_K_eV": 0.7}}, "bader_charges": {"method": "Bader's partition of r²SCAN's density in our DFT code, on VASP's structures and spins, in units of e. They are usually much smaller than formal charges.", "by_the_cell's_charge": {"+6": {"guest": 2.33, "atom_that_it_replaces": -1.53, "nearest_neighbours": [{"element": "O", "count": 3, "mean_charge": -1.32, "in_the_perfect_crystal": -1.53}]}, "+4": {"guest": 1.17, "atom_that_it_replaces": -1.53, "nearest_neighbours": [{"element": "O", "count": 1, "mean_charge": -1.26, "in_the_perfect_crystal": -1.53}]}, "+1": {"guest": -0.88, "atom_that_it_replaces": -1.53, "nearest_neighbours": [{"element": "Si", "count": 1, "mean_charge": 3.25, "in_the_perfect_crystal": 3.32}, {"element": "O", "count": 1, "mean_charge": -1.32, "in_the_perfect_crystal": -1.53}]}, "0": {"guest": -1.38, "atom_that_it_replaces": -1.53, "nearest_neighbours": [{"element": "Hf", "count": 2, "mean_charge": 2.74, "in_the_perfect_crystal": 2.81}, {"element": "Si", "count": 1, "mean_charge": 3.25, "in_the_perfect_crystal": 3.32}]}, "−1": {"guest": -1.82, "atom_that_it_replaces": -1.53, "nearest_neighbours": [{"element": "Hf", "count": 2, "mean_charge": 2.68, "in_the_perfect_crystal": 2.81}, {"element": "Si", "count": 1, "mean_charge": 3.23, "in_the_perfect_crystal": 3.32}]}, "−2": {"guest": -2.22, "atom_that_it_replaces": -1.53, "nearest_neighbours": [{"element": "Hf", "count": 2, "mean_charge": 2.59, "in_the_perfect_crystal": 2.81}, {"element": "Si", "count": 1, "mean_charge": 3.21, "in_the_perfect_crystal": 3.32}]}}}, "second_code": {"method": "Our DFT code repeated the stable states in r²SCAN as single points on VASP's structures and spins, with its own PAW files and its own energies of the elements. It then searched each for a lower electronic state, with the spin free and the atoms held. The structures, the band edges, any change in a larger supercell and any hydrogen-like estimate are taken from the first calculation, so those aren't checked.", "levels_above_valence_band": {"(+6/+4)": {"dft_eV": 1.18, "difference_as_percent_of_the_gap": 0.6}, "(+1/0)": {"VASP_eV": 2.67, "dft_eV": 2.73, "difference_as_percent_of_the_gap": 0.7}, "(0/−1)": {"VASP_eV": 3.58, "dft_eV": 3.59, "difference_as_percent_of_the_gap": 0.2}, "(−1/−2)": {"VASP_eV": 4.66, "dft_eV": 4.64, "difference_as_percent_of_the_gap": -0.3}}, "formation_energy_from_the_elements_in_mid_gap": {"VASP_eV": 8.95, "dft_eV": 8.93, "difference_as_percent": -0.2}, "search_by_charge": {"+6": "It found no state more than 0.05 eV lower.", "+4": "It found no state more than 0.05 eV lower.", "+1": "It found no state more than 0.05 eV lower.", "0": "It found no state more than 0.05 eV lower.", "−1": "It found no state more than 0.05 eV lower.", "−2": "It found no state more than 0.05 eV lower."}}, "g0w0": {"method": "Our DFT code ran G₀W₀ from r²SCAN, without spin–orbit coupling, on the host's own cell, with a k-mesh of 3×3×3, and on the defect's closed shells, with the supercell's 96 sites and one k-point. A closed shell's quasiparticle gives the level with the atoms held, and our own code corrects that for the cell's size, taking its charge as a point. VASP's energy of the relaxation that follows is added where an electron leaves, and subtracted where one arrives. A level that takes several electrons at once is the mean of its steps. These levels weren't converged in the cell's size or checked against measurements, and a d or f level can depend strongly on the functional from which G₀W₀ starts.", "host's_gap_eV": 8.12, "levels": {"(−1/−2)": {"r²SCAN's_level_as_percent_of_HSE06's_gap": 64, "G₀W₀'s_level_above_its_valence_band_eV": 5.08, "as_percent_of_its_gap": 63, "steps": [{"from_charge": -2, "to_charge": -1, "G₀W₀'s_level_with_the_atoms_held_eV": 3.88, "change_in_a_larger_supercell_eV": 0.06}]}}}}, "HSE06": {"method": {"name": "HSE06 supercell at one k-point, with the atoms relaxed from where r²SCAN left them after a search in PBEsol, and corrected for its size, with r²SCAN's changes of energy in a larger supercell of 252 atoms", "program": "Our DFT code, after the semilocal runs in VASP 6.6.1, with our own scripts for the search, the relaxations and the size correction", "known_error": "As it's run here, against 18 measured levels of s and p elements on a site (13 in Si or Ge), this method was 0.08 eV off on average, or 9% of the gap (36% at worst), and mostly too high, where guessing mid-gap is 32% off. That passed our mark. The tests of the method as it's run here weren't blind: the calculation, and our rules for which values count, were refined after results on those cases had been seen, though nothing was fitted to them."}, "values": {"host_band_gap_eV": 7.25, "stable_charges": null, "transition_levels": [{"charges": "+6/+4", "above_valence_band_eV": 1.42, "below_conduction_band_eV": 5.83}, {"charges": "+4/+1", "above_valence_band_eV": null, "below_conduction_band_eV": null}, {"charges": "+1/0", "above_valence_band_eV": 2.9, "below_conduction_band_eV": 4.35}, {"charges": "0/-1", "above_valence_band_eV": 3.58, "below_conduction_band_eV": 3.66}, {"charges": "-1/-2", "above_valence_band_eV": 4.7, "below_conduction_band_eV": 2.54}], "capture_of_a_carrier": {"charge_before": 0, "captures": "electron", "zero_phonon_line_eV": 3.66, "mean_phonon_energy_meV": 71, "huang_rhys_factor": 17.4, "classical_barrier_to_nonradiative_capture_eV": 1.2, "emission_peak_if_radiative_eV": 2.43, "emission_width_at_300_K_eV": 0.74}}}, "DD-RSH-CAM": {"method": {"name": "DD-RSH-CAM supercell at one k-point, with the atoms relaxed from where r²SCAN left them after a search in PBEsol, and corrected for its size, with r²SCAN's changes of energy in a larger supercell of 252 atoms", "program": "Our DFT code, after the semilocal runs in VASP 6.6.1, with our own scripts for the search, the relaxations and the size correction", "known_error": "As it's run here, against 16 measured levels of s and p elements on a site (13 in Si or Ge), this method was 0.10 eV off on average, or 10% of the gap (42% at worst), and mostly too high, where guessing mid-gap is 31% off. That passed our mark. It gave no value for 2 more. The tests of the method as it's run here weren't blind: the calculation, and our rules for which values count, were refined after results on those cases had been seen, though nothing was fitted to them."}, "values": {"host_band_gap_eV": 8.89, "stable_charges": null, "transition_levels": [{"charges": "+6/+4", "above_valence_band_eV": 2.58, "below_conduction_band_eV": 6.31}, {"charges": "+4/0", "above_valence_band_eV": null, "below_conduction_band_eV": null}, {"charges": "0/-1", "above_valence_band_eV": 4.74, "below_conduction_band_eV": 4.15}, {"charges": "-1/-2", "above_valence_band_eV": 5.87, "below_conduction_band_eV": 3.03}], "capture_of_a_carrier": {"charge_before": -1, "captures": "hole", "zero_phonon_line_eV": 4.74, "relaxation_energy_eV": 1.16, "mean_phonon_energy_meV": 74, "huang_rhys_factor": 15.7, "classical_barrier_to_nonradiative_capture_eV": 2.75, "emission_peak_if_radiative_eV": 3.58, "emission_width_at_300_K_eV": 0.73}}}}, "formation_energy_from_the_elements_in_mid_gap": {"about": "The guest comes from its element at 0 K, and any atom that it replaces returns to its own, so no compound limits their chemical potentials. The Fermi level is in the middle of HSE06's gap, and each method has its own lowest charge there. The elements have r²SCAN's structures and magnetic orders in each method, but for weak moments and moves worth under 0.05 eV, and any change that r²SCAN found in a larger supercell is added in each. Unless it's noted otherwise, the r²SCAN and rev-vdW-DF2 values are VASP's, shifted by our DFT code's difference from it on single points in r²SCAN. The HSE06 value comes from the same code and supercells as its levels, with no dispersion forces. The rev-vdW-DF2 value comes from single points in VASP on r²SCAN's structures and spins, at each charge within 0.5 eV of the lowest in r²SCAN. HSE06's and rev-vdW-DF2's formation energies haven't been checked against measurements.", "r²SCAN": {"program": "VASP, shifted towards our DFT code", "charge": -1, "energy_eV": 8.93}, "HSE06": {"no_value": "It isn't settled in this method."}, "rev-vdW-DF2": {"program": "VASP, shifted towards our DFT code", "charge": -1, "energy_eV": 8.94}, "agreement": {"on_the_sign": "they agree", "spread_eV": 0.01, "spread_as_percent_of_the_mean_size": 0}}, "explaining_quantities": {"about": "These are for the first supercell, and the charges that came out stable, except those whose energy is only an estimate. Each functional relaxes from the last one's structure, and stops once it's predicted to gain under 8 meV more (16 in r²SCAN, after its first step), so distances may be a few hundredths of an Å off its own minimum, or still the last one's. One k-point can split bonds that should be equal, by as much as 6% for a soft centre in a narrow gap, and so a splitting of that size doesn't show a real distortion. A guest's move off its site may be false too. Orbitals are Kohn–Sham ones at the supercell's one k-point, which misses the band edges, and count from that functional's own valence-band top with no correction for the cell's charge, so they aren't transition levels. The nearest atoms needn't all be bonded.", "host_band_edges_on_r²SCAN's_structure_with_the_mean_potentials_aligned": {"r²SCAN": {"valence_band_top_eV": 0.0, "conduction_band_bottom_eV": 5.95}, "HSE06": {"valence_band_top_eV": -0.82, "conduction_band_bottom_eV": 6.43}}, "host_static_permittivity_in_r²SCAN_principal_values": [11.6, 11.6, 11.6], "r²SCAN": {"moments_and_shares": "within VASP's atomic spheres", "nearest_atoms_of_the_replaced_atom_Å": {"Si": [1.63]}, "by_charge": {"+6": {"is_settled": false, "nearest_atoms_Å": {"O": [1.31, 1.37]}, "guest_off_its_site_Å": 1.97, "largest_move_of_a_host_atom_Å": 2.23, "the_cell's_moment_μB": 0, "highest_filled_orbital": {"eV": -0.05, "percent_on_the_guest": 0}, "lowest_empty_orbital": {"eV": 4.59, "percent_on_the_guest": 35}}, "+4": {"is_settled": false, "guest_off_its_site_Å": 1.0, "largest_move_of_a_host_atom_Å": 1.83, "the_cell's_moment_μB": 0, "highest_filled_orbital": {"eV": -0.02, "percent_on_the_guest": 0}, "lowest_empty_orbital": {"eV": 3.84, "percent_on_the_guest": 52}}, "+1": {"is_settled": false, "nearest_atoms_Å": {"O": [1.59], "Si": [1.82]}, "guest_off_its_site_Å": 0.77, "largest_move_of_a_host_atom_Å": 0.55, "the_cell's_moment_μB": 1, "moment_on_the_guest_μB": 0.44, "highest_filled_orbital": {"eV": 1.1, "percent_on_the_guest": 57}, "lowest_empty_orbital": {"eV": 3.67, "percent_on_the_guest": 51}}, "0": {"is_settled": false, "no_atom_moved_in_this_functional": true, "nearest_atoms_Å": {"Si": [1.77], "Hf": [2.16]}, "guest_off_its_site_Å": 0.18, "largest_move_of_a_host_atom_Å": 0.16, "the_cell's_moment_μB": 2, "moment_on_the_guest_μB": 0.78, "highest_filled_orbital": {"eV": 1.19, "percent_on_the_guest": 60}, "lowest_empty_orbital": {"eV": 3.16, "percent_on_the_guest": 40}}, "-1": {"is_settled": false, "no_atom_moved_in_this_functional": true, "nearest_atoms_Å": {"Si": [1.73], "Hf": [2.11]}, "guest_off_its_site_Å": 0.05, "largest_move_of_a_host_atom_Å": 0.14, "the_cell's_moment_μB": 1, "moment_on_the_guest_μB": 0.36, "highest_filled_orbital": {"eV": 2.36, "percent_on_the_guest": 40}, "lowest_empty_orbital": {"eV": 3.98, "percent_on_the_guest": 41}}, "-2": {"is_settled": false, "nearest_atoms_Å": {"Si": [1.69], "Hf": [2.0, 2.08]}, "guest_off_its_site_Å": 0.03, "largest_move_of_a_host_atom_Å": 0.2, "the_cell's_moment_μB": 0, "highest_filled_orbital": {"eV": 2.85, "percent_on_the_guest": 44}, "lowest_empty_orbital": {"eV": 5.95, "percent_on_the_guest": 0}}}}, "HSE06": {"moments_and_shares": "Hirshfeld's and Voronoi's, in our DFT code", "nearest_atoms_of_the_replaced_atom_Å": {"Si": [1.62]}, "by_charge": {"+6": {"is_settled": false, "nearest_atoms_Å": {"O": [1.3, 1.36]}, "guest_off_its_site_Å": 1.96, "largest_move_of_a_host_atom_Å": 2.23, "the_cell's_moment_μB": 0, "highest_filled_orbital": {"eV": -0.03, "percent_on_the_guest": 0}, "lowest_empty_orbital": {"eV": 6.01, "percent_on_the_guest": 26}}, "+4": {"is_settled": false, "guest_off_its_site_Å": 1.0, "largest_move_of_a_host_atom_Å": 1.84, "the_cell's_moment_μB": 0, "highest_filled_orbital": {"eV": -0.02, "percent_on_the_guest": 0}, "lowest_empty_orbital": {"eV": 5.26, "percent_on_the_guest": 53}}, "+1": {"is_settled": false, "nearest_atoms_Å": {"O": [1.49], "Si": [1.82]}, "guest_off_its_site_Å": 0.85, "largest_move_of_a_host_atom_Å": 0.58, "the_cell's_moment_μB": 1, "moment_on_the_guest_μB": 0.63, "highest_filled_orbital": {"eV": 1.68, "percent_on_the_guest": 63}, "lowest_empty_orbital": {"eV": 5.05, "percent_on_the_guest": 56}}, "0": {"is_settled": false, "nearest_atoms_Å": {"Si": [1.78], "Hf": [2.18]}, "guest_off_its_site_Å": 0.18, "largest_move_of_a_host_atom_Å": 0.17, "the_cell's_moment_μB": 2, "highest_filled_orbital": {"eV": 1.52, "percent_on_the_guest": 67}, "lowest_empty_orbital": {"eV": 4.45, "percent_on_the_guest": 55}}, "-1": {"is_settled": false, "nearest_atoms_Å": {"Si": [1.74], "Hf": [2.1]}, "guest_off_its_site_Å": 0.05, "largest_move_of_a_host_atom_Å": 0.14, "the_cell's_moment_μB": 1, "moment_on_the_guest_μB": 0.59, "highest_filled_orbital": {"eV": 2.61, "percent_on_the_guest": 57}, "lowest_empty_orbital": {"eV": 5.11, "percent_on_the_guest": 53}}, "-2": {"is_settled": false, "nearest_atoms_Å": {"Si": [1.7], "Hf": [2.01, 2.09]}, "guest_off_its_site_Å": 0.04, "largest_move_of_a_host_atom_Å": 0.19, "the_cell's_moment_μB": 0, "highest_filled_orbital": {"eV": 3.34, "percent_on_the_guest": 57}, "lowest_empty_orbital": {"eV": 7.23, "percent_on_the_guest": 0}}}}, "DD-RSH-CAM": {"moments_and_shares": "Hirshfeld's and Voronoi's, in our DFT code", "nearest_atoms_of_the_replaced_atom_Å": {"Si": [1.61]}, "by_charge": {"+6": {"is_settled": false, "nearest_atoms_Å": {"O": [1.28, 1.34]}, "guest_off_its_site_Å": 1.96, "largest_move_of_a_host_atom_Å": 2.26, "the_cell's_moment_μB": 0, "highest_filled_orbital": {"eV": -0.01, "percent_on_the_guest": 0}, "lowest_empty_orbital": {"eV": 7.77, "percent_on_the_guest": 8}}, "+4": {"is_settled": false, "guest_off_its_site_Å": 1.03, "largest_move_of_a_host_atom_Å": 1.86, "the_cell's_moment_μB": 0, "highest_filled_orbital": {"eV": -0.02, "percent_on_the_guest": 0}, "lowest_empty_orbital": {"eV": 7.04, "percent_on_the_guest": 52}}, "0": {"is_settled": false, "nearest_atoms_Å": {"Si": [1.78], "Hf": [2.18]}, "guest_off_its_site_Å": 0.19, "largest_move_of_a_host_atom_Å": 0.18, "the_cell's_moment_μB": 2, "moment_on_the_guest_μB": 1.25, "highest_filled_orbital": {"eV": 1.75, "percent_on_the_guest": 69}, "lowest_empty_orbital": {"eV": 6.15, "percent_on_the_guest": 54}}, "-1": {"is_settled": false, "nearest_atoms_Å": {"Si": [1.75], "Hf": [2.12]}, "guest_off_its_site_Å": 0.05, "largest_move_of_a_host_atom_Å": 0.14, "the_cell's_moment_μB": 1, "moment_on_the_guest_μB": 0.6, "highest_filled_orbital": {"eV": 3.12, "percent_on_the_guest": 58}, "lowest_empty_orbital": {"eV": 6.91, "percent_on_the_guest": 52}}, "-2": {"is_settled": false, "nearest_atoms_Å": {"Si": [1.7], "Hf": [2.02, 2.09]}, "guest_off_its_site_Å": 0.05, "largest_move_of_a_host_atom_Å": 0.19, "the_cell's_moment_μB": 0, "highest_filled_orbital": {"eV": 3.9, "percent_on_the_guest": 58}, "lowest_empty_orbital": {"eV": 8.87, "percent_on_the_guest": 0}}}}}, "structure": {"host": {"relaxed_in": "r²SCAN", "relaxed_by": "our DFT code", "origin_choice": 2, "cell": {"a": 6.581, "c": 5.971}, "sites": [["Hf", "4a", 0, 0.75, 0.125], ["Si", "4b", 0, 0.25, 0.375], ["O", "16h", 0, 0.0654, 0.1948]], "starting_structure": "a measured one from the Crystallography Open Database"}, "defect_in_r²SCAN": {"supercell_vectors_Å": [[6.581, -6.581, 5.971], [6.581, 6.581, 5.971], [-6.581, -6.581, 5.971]], "the_16_nearest_atoms_from_the_guest_by_charge_Å": {"+6, not settled": [["O", -0.38, -0.36, 1.11], ["O", 1.07, 0.72, -0.23], ["O", -0.63, -0.34, -1.16], ["Si", -2.42, -0.46, -0.9], ["O", -2.58, 0.78, 0.11], ["Si", 2.35, 1.06, 1.23], ["O", 2.27, -0.51, 1.67], ["Hf", 1.05, -0.4, -2.77], ["O", -2.52, -1.7, 0.08], ["O", -0.35, 2.95, 0.81], ["O", 1.11, 1.44, 2.51], ["Hf", -2.52, -0.45, 1.95], ["O", -1.19, 2.69, -1.43], ["Hf", 0.84, 2.99, -1.1], ["O", 0.89, 1.65, -2.87], ["O", 2.11, 2.76, 0.83]], "+4, not settled": [["O", -0.57, 0.5, 0.86], ["O", -0.63, -2.29, 0.72], ["O", 0.79, 2.23, -0.84], ["O", 1.87, 1.2, 1.47], ["Hf", 0.58, -2.42, -1.16], ["O", -1.41, 0.97, -2.19], ["O", -2.81, -0.24, -0.11], ["O", 1.78, -2.22, 0.69], ["Si", 0.6, -2.27, 1.81], ["Si", 1.9, 2.3, 0.31], ["Hf", 0.6, 1.09, -2.78], ["O", 0.6, -1.02, 2.86], ["Si", -2.7, 0.99, -1.18], ["O", -1.48, -2.27, -1.59], ["O", 0.59, -1.04, -2.95], ["O", -2.65, 2.18, -0.06]], "+1, not settled": [["O", -0.68, -1.12, 0.91], ["Si", 0.28, 1.66, 0.7], ["Hf", 0.43, -1.8, -1.05], ["O", 1.65, -1.74, 0.99], ["Si", 0.49, -1.53, 2.08], ["O", -0.9, 1.87, 1.79], ["O", -1.7, -1.71, -1.32], ["O", 0.35, 2.69, -0.55], ["O", 0.39, -0.42, -2.83], ["O", 1.56, 1.74, 1.7], ["O", -2.93, 0.45, 0.16], ["Hf", 0.34, 1.67, -2.5], ["O", -1.7, 1.61, -2.0], ["O", 0.47, -0.35, 3.17], ["O", 2.47, -1.64, -1.36], ["Hf", -2.97, -1.61, 0.55]], "0, not settled": [["Si", 0.0, 1.45, 1.02], ["Hf", 0.0, -2.07, -0.62], ["Hf", 0.0, 1.32, -2.09], ["O", 0.0, 2.58, -0.14], ["O", 0.0, -0.75, -2.5], ["O", 1.23, -2.01, 1.35], ["O", -1.22, -2.01, 1.35], ["O", -1.22, 1.46, 2.09], ["O", 1.23, 1.46, 2.09], ["O", -2.05, 1.31, -1.63], ["O", 2.06, 1.31, -1.63], ["O", -2.08, -1.99, -0.98], ["O", 2.08, -1.99, -0.98], ["Si", 0.0, -1.96, 2.42], ["O", -3.26, 0.11, 0.53], ["O", 3.27, 0.11, 0.53]], "-1, not settled": [["Si", 0.0, 1.33, 1.11], ["Hf", 0.0, -2.06, -0.47], ["Hf", 0.0, 1.22, -1.88], ["O", 0.0, -0.83, -2.42], ["O", 0.0, 2.59, 0.06], ["O", -2.08, 1.29, -1.51], ["O", 2.08, 1.29, -1.51], ["O", 1.24, -2.12, 1.5], ["O", -1.24, -2.12, 1.5], ["O", 1.22, 1.39, 2.22], ["O", -1.22, 1.39, 2.22], ["O", -2.08, -2.05, -0.84], ["O", 2.08, -2.05, -0.84], ["Si", 0.0, -2.03, 2.54], ["O", 3.26, 0.05, 0.66], ["O", -3.26, 0.05, 0.66]], "-2, not settled": [["Si", 0.0, 1.28, 1.11], ["Hf", 0.0, -1.95, -0.44], ["Hf", 0.0, 1.13, -1.75], ["O", 0.0, -0.86, -2.42], ["O", 0.0, 2.6, 0.12], ["O", -1.21, 1.37, 2.25], ["O", 1.21, 1.37, 2.25], ["O", -1.25, -2.14, 1.54], ["O", 1.25, -2.14, 1.54], ["O", 2.13, 1.32, -1.54], ["O", -2.13, 1.32, -1.54], ["O", 2.1, -2.09, -0.82], ["O", -2.1, -2.09, -0.82], ["Si", 0.0, -2.04, 2.56], ["O", 3.28, 0.04, 0.67], ["O", -3.28, 0.04, 0.67]]}}}, "notes": {"on all the methods": ["Charges from +6 to −2 were calculated, in a supercell of 96 atoms whose images lie 11.1 Å apart. There, at one mean-value k-point, away from Γ, VASP relaxed 133 defect structures with PBEsol, and then, with r²SCAN, the best at each charge that the defect held. A relaxation stops, often at its first step in the second functional, once it is predicted to gain under 4 meV more in the first or 8 meV in the second (16 after its first step), and that gain is counted. One that runs out of steps may have up to 50 meV left. The size correction (after Kumagai and Oba) uses a static permittivity of 11.6. Of the structures in PBEsol, 60 began from random distortions, at charges of +6, +5, +4, +2, 0, −1 and −2, and 16 of these came to no usable end. Where PBEsol left other forms near the best there, the lowest few were relaxed in r²SCAN too. Last, 18 in PBEsol began from the best structure of a nearby charge, which led to a lower state at a charge of +1. That stage, with its finds carried to nearby charges, lowered the first supercell's own state by 0.77 eV at +6, 1.50 eV at +4 and 0.79 eV at +1.", "Only the nearest neighbours are listed, so longer bonds may be left out.", "Every value leaves out spin–orbit coupling, which in r²SCAN hardly changes the host's gap.", "The host was relaxed with its symmetry kept. On a coarser k-mesh that both codes took, VASP's gap with the supercell's PAW files differs from our DFT code's in HSE06 by −0.108 eV (−1.5%), and in DD-RSH-CAM by −0.195 eV (−2.2%). The conduction-band bottom is set by our DFT code's gap, so depths below it from VASP's cells would change by as much against VASP's own.", "DD-RSH-CAM's share of exact exchange comes from the electronic permittivity in r²SCAN, and wasn't made self-consistent. Fitted to the screening in the random-phase approximation on r²SCAN's bands, its inverse range is 1.49 Å⁻¹.", "The search can still miss a lower structure. In 91 settled defects of a random sample, twelve further random starting structures at each charge that they held lowered the least energy at some Fermi level by over 0.1 eV in 11, in r²SCAN's first supercell. The median of those falls was 0.4 eV (17% of the gap), and the largest 1.9 eV. Counting unstable charges too, 27 of 424 states fell by over 0.1 eV. This record's values include no such further random structures.", "To scale any error here, 0.1 eV is 1.4% of this crystal's gap in HSE06. The tests and other runs of ours that the methods' notes cite mostly used earlier builds of the programs."], "on r²SCAN": ["Aligned by the mean electrostatic potential, HSE06's valence-band top lies 0.82 eV below r²SCAN's, and its conduction-band bottom 0.48 eV above r²SCAN's, whose gap is 5.95 eV with the supercell's settings. Unless it is said below, a deep level stays put while those edges move, so its depth changes by that edge's shift.", "With r²SCAN, VASP also relaxed the states that are stable or nearly so in a larger supercell, of 252 atoms whose images lie 14.5 Å apart, and corrected them likewise. That changed their energies by +0.59 eV at +6, +0.31 eV at +5, +0.46 eV at +4, +0.15 eV at +3, −0.03 eV at +2, −0.01 eV at +1, −0.01 eV at 0, 0.00 eV at −1 and +0.06 eV at −2. The results include those changes, while the structures and the relaxation that follows a capture are the first cell's. Any other charge takes the change of the nearest one that was repeated. Not all of that is settled. A still larger cell might move (+4/+1) by up to as much again, either way.", "The level (+6/+4) takes more than one electron at once (negative U), and there the charge +5 lies 1.35 eV higher.", "At a charge of −2, it has 1 Si at 1.69 Å and 2 Hf at 2.00 to 2.08 Å, where O had 1 Si at 1.62 Å and 2 Hf at 2.12 to 2.26 Å. At a charge of −1, with one unpaired electron and 71% of the atoms' spin on one C, it has 1 Si at 1.73 Å and 2 Hf at 2.11 to 2.24 Å, where O had 1 Si at 1.62 Å and 2 Hf at 2.12 to 2.26 Å. At a charge of 0, with two unpaired electrons and 66% of the atoms' spin on one C, it has 1 Si at 1.77 Å and 2 Hf at 2.16 to 2.47 Å, where O had 1 Si at 1.62 Å and 2 Hf at 2.12 to 2.26 Å. At a charge of +1, with one unpaired electron and 74% of the atoms' spin on one C, it has 1 O at 1.59 Å, 1 Si at 1.82 Å and 1 Hf at 2.13 Å, where O had 1 Si at 1.62 Å and 2 Hf at 2.12 to 2.26 Å (of which 1 Hf is now 3.03 Å away), and lies 0.8 Å off the site.", "At a charge of +2 it or the atoms near it can rearrange, but the best such structure that was found misses being stable by 0.34 eV where it comes nearest: it has 2 O at 1.55 Å and 1 Hf at 2.15 Å, where O had 1 Si at 1.62 Å and 2 Hf at 2.12 to 2.26 Å (of which 1 Hf is now 3.43 Å away and 1 Si is now 1.90 Å away), and lies 1.1 Å off the site.", "At a charge of 0 the defect can capture an electron from the conduction-band bottom, which frees 3.67 eV. The atoms then move, by 1.9 amu^½ Å in mass-weighted distance, and give 1.09 eV to phonons, so the emission peaks at 2.58 eV. Of that relaxation, 0.36 eV is the correction for the cell's size, mostly for the ions' polarisation beyond it. The motion and its forces are only those within the cell. By the forces that set off that motion, the phonons' mean energy is 71 meV, and so the Huang–Rhys factor is 15. That makes the band 0.65 eV wide at half its height in the cold, and 0.70 eV at 300 K. The two states' parabolas cross 1.5 eV up, which is the classical barrier to capture without light. Any error in HSE06's gap passes into these energies. Stiff modes rule the phonons' mean energy, so the Huang–Rhys factor is a lower bound. The electron is taken from its band's edge, though by this method it first traps itself in this crystal, by 0.55 eV, which would lower the zero-phonon line by as much. In our tests of an earlier version of this method in GaN, emission peaks were 0.15 to 0.9 eV too low, or 4 to 26% of its gap.", "At a charge of +6 the correction for the cell's size is 4.6 eV. It takes the charge as a point, and hasn't been tested here at so high a charge, so what rests on that state is less sure than usual.", "The closed shell at a charge of +2 came out unstable beside a stable open one, from whose structure it may not have been started. So a lower form or spin of it may have been missed, and its energy and levels aren't settled.", "These numbers aren't settled, and are only for information. The charges that came out stable are +6, +4, +1, 0, −1 and −2. With the Fermi level at the valence-band top, the formation energy came out at −0.33 eV at a charge of +2. Counted from the valence-band top, the runs put the level (+4/+1) at 2.62 eV.", "With the Fermi level at the valence-band top, the formation energy is −5.71 eV at a charge of +5 and −1.18 eV at +3. By these runs those charges are never stable.", "O₂ is taken as no richer than at 1000 K and 1 bar, and all else is at 0 K. With the Fermi level less than 1.48 eV above the valence-band top, or less than 0.82 eV below the conduction-band bottom, its energy is below zero, so it would form until it had pushed the Fermi level back.", "The size correction reaches 4.6 eV in the first supercell, so the energy at a charge of +6 and +4 is less sure. Its structure at a charge of +6 isn't described here, and may differ by bonds that are broken or made. HSE06 often makes so wide a gap too narrow, by a few tenths of an eV or, in the widest, by over 2 eV, so levels may lie further from one edge or both than is given, and one just inside the true gap may be missed. The edges' error also passes into the formation energies of charged states, and of those with a shallow or localised carrier.", "The chemical potentials rest on energies at 0 K in r²SCAN, by our DFT code, of the elements, the host and any competing phases, each relaxed within its symmetry and searched for lower magnetic states in small cells. Those phases were picked from lists of known and predicted crystals by earlier calculations and learned potentials' estimates, so one may have been missed. Unmeasured cells that seem to be only the host with a little of the guest weren't counted."], "on HSE06": ["Our DFT code then relaxed the perfect cell and nine of the defect's structures in HSE06, on the same lattice. The perfect cell's atoms moved by up to 0.01 Å, which gained 0.07 eV, and the defect's structures were given the same moves beforehand. The valence-band top and the gap of 7.24 eV are HSE06's by our DFT code for the crystal's own cell, whose atoms were relaxed likewise, but on a k-mesh and with its symmetry kept. That hardly changed the gap.", "The study in r²SCAN has these doubts. The closed shell at a charge of +2 came out unstable beside a stable open one, from whose structure it may not have been started. So a lower form or spin of it may have been missed, and its energy and levels aren't settled. The hybrid started only from its structures, so a level beside a charge of +2 isn't settled here either.", "At each structure's end our DFT code searched for a lower electronic state, with the net spin free. The atoms were held in that search, so it can miss a state that is lower only once they have moved. For the states that count it found none more than 0.03 eV lower.", "With r²SCAN, VASP also relaxed the states that are stable or nearly so in a larger supercell, of 252 atoms whose images lie 14.5 Å apart, and corrected them likewise. That changed their energies by +0.59 eV at +6, +0.31 eV at +5, +0.46 eV at +4, +0.15 eV at +3, −0.03 eV at +2, −0.01 eV at +1, −0.01 eV at 0, 0.00 eV at −1 and +0.06 eV at −2. HSE06 wasn't run in that cell, and its energies at those charges are given the same changes. A still larger cell might move a level by up to as much again, either way. Any other charge takes the change of the nearest one that was repeated.", "As the Fermi level rises through the gap, the defect's charge seems to go from +6 to +4, then +1, then 0, then −1, then −2. (+6/+4) lies 1.42 eV above the valence-band top and 5.83 eV below the conduction-band bottom. It takes more than one electron at once (negative U), and there the charge +5 lies 1.43 eV higher. (+4/+1) isn't settled, and came out 2.77 eV above the valence-band top and 4.48 eV below the conduction-band bottom. It takes more than one electron at once (negative U), and there the charge +3 lies 2.01 eV higher and +2 lies 0.23 eV higher. (+1/0) lies 2.90 eV above the valence-band top and 4.35 eV below the conduction-band bottom. (0/−1) lies 3.58 eV above the valence-band top and 3.66 eV below the conduction-band bottom. (−1/−2) lies 4.70 eV above the valence-band top and 2.54 eV below the conduction-band bottom.", "Not all of that study's levels are settled.", "At a charge of −2, it has 1 Si at 1.70 Å and 2 Hf at 2.01 to 2.09 Å, where O had 1 Si at 1.62 Å and 2 Hf at 2.12 to 2.26 Å. At a charge of −1, with one unpaired electron and 59% of the atoms' spin on one C, it has 1 Si at 1.74 Å and 2 Hf at 2.10 to 2.23 Å, where O had 1 Si at 1.62 Å and 2 Hf at 2.12 to 2.26 Å. At a charge of 0, with two unpaired electrons and 61% of the atoms' spin on one C, it has 1 Si at 1.78 Å and 2 Hf at 2.18 to 2.49 Å, where O had 1 Si at 1.62 Å and 2 Hf at 2.12 to 2.26 Å. At a charge of +1, with one unpaired electron and 63% of the atoms' spin on one C, it has 1 O at 1.49 Å, 1 Si at 1.82 Å and 1 Hf at 2.16 Å, where O had 1 Si at 1.62 Å and 2 Hf at 2.12 to 2.26 Å (of which 1 Hf is now 3.09 Å away), and lies 0.9 Å off the site.", "At a charge of +2 it can rearrange, but the best such structure that was found misses being stable by 0.23 eV where it comes nearest: it has 2 O at 1.54 Å and 1 Hf at 2.16 Å, where O had 1 Si at 1.62 Å and 2 Hf at 2.12 to 2.26 Å (of which 1 Hf is now 3.44 Å away and 1 Si is now 1.90 Å away), and lies 1.1 Å off the site.", "The defect's own relaxation in HSE06 gained 0.03 eV at +6, 0.03 eV at +5, 0.03 eV at +4, 0.03 eV at +3, 0.02 eV at +2, 0.09 eV at +1, 0.01 eV at 0, 0.01 eV at −1 and 0.02 eV at −2.", "At a charge of 0 the defect can capture an electron from the conduction-band bottom, which frees 3.66 eV. Of that relaxation, 0.39 eV is the correction for the cell's size, mostly for the ions' polarisation beyond it. The motion and its forces are only those within the cell. By the forces that set off that motion, the phonons' mean energy is 71 meV, and so the Huang–Rhys factor is 17. That makes the band 0.70 eV wide at half its height in the cold, and 0.74 eV at 300 K. The two states' parabolas cross 1.2 eV up, which is the classical barrier to capture without light. Any error in HSE06's gap passes into these energies. Stiff modes rule the phonons' mean energy, so the Huang–Rhys factor is a lower bound. This hybrid's light, as it's calculated here, wasn't checked against measurement.", "At a charge of +6 the correction for the cell's size is 4.5 eV. It takes the charge as a point, and hasn't been tested here at so high a charge, so what rests on that state is less sure than usual.", "HSE06 often makes so wide a gap too narrow, by a few tenths of an eV or, in the widest, by over 2 eV, so levels may lie further from one edge or both than is given, and one just inside the true gap may be missed."], "on DD-RSH-CAM": ["Our DFT code then relaxed the perfect cell and nine of the defect's structures in DD-RSH-CAM, on the same lattice. The perfect cell's atoms moved by up to 0.01 Å, which gained 0.30 eV, and the defect's structures were given the same moves beforehand. The valence-band top and the gap of 8.89 eV are DD-RSH-CAM's by our DFT code for the crystal's own cell, whose atoms were relaxed likewise, but on a k-mesh and with its symmetry kept. That narrowed the gap by 0.03 eV. DD-RSH-CAM's share of exact exchange falls from 100% at short range to 27% at long range, which is the inverse of the crystal's electronic permittivity, and is half way between at 0.3 Å. Where a band edge is made of d levels whose shell isn't full, DD-RSH-CAM's gap can be far too wide: by 1 to 3 eV in the monoxides from MnO to NiO (Liu et al., 2020, J. Phys.: Condens. Matter 32, 015502). In our tests it is 0.7 eV too wide in TiO₂, whose shell is empty, and in LiCoO₂, whose cobalt has no moment, it is 6.5 eV where HSE06 gives 4.2.", "The study in r²SCAN has these doubts. The closed shell at a charge of +2 came out unstable beside a stable open one, from whose structure it may not have been started. So a lower form or spin of it may have been missed, and its energy and levels aren't settled. The hybrid started only from its structures, so a level beside a charge of +2 isn't settled here either.", "At each structure's end our DFT code searched for a lower electronic state, with the net spin free. The atoms were held in that search, so it can miss a state that is lower only once they have moved. For the states that count it found none more than 0.03 eV lower.", "With r²SCAN, VASP also relaxed the states that are stable or nearly so in a larger supercell, of 252 atoms whose images lie 14.5 Å apart, and corrected them likewise. That changed their energies by +0.59 eV at +6, +0.31 eV at +5, +0.46 eV at +4, +0.15 eV at +3, −0.03 eV at +2, −0.01 eV at +1, −0.01 eV at 0, 0.00 eV at −1 and +0.06 eV at −2. DD-RSH-CAM wasn't run in that cell, and its energies at those charges are given the same changes. A still larger cell might move a level by up to as much again, either way. Any other charge takes the change of the nearest one that was repeated.", "As the Fermi level rises through the gap, the defect's charge seems to go from +6 to +4, then 0, then −1, then −2. (+6/+4) lies 2.58 eV above the valence-band top and 6.31 eV below the conduction-band bottom. It takes more than one electron at once (negative U), and there the charge +5 lies 1.52 eV higher. (+4/0) isn't settled, and came out 3.89 eV above the valence-band top and 5.00 eV below the conduction-band bottom. It takes more than one electron at once (negative U), and there the charge +3 lies 2.20 eV higher, +2 lies 0.29 eV higher and +1 lies 0.01 eV higher. (0/−1) lies 4.74 eV above the valence-band top and 4.15 eV below the conduction-band bottom. (−1/−2) lies 5.87 eV above the valence-band top and 3.03 eV below the conduction-band bottom.", "That puts (+6/+4) 6.10 eV, (+4/+1) 4.62 eV, (+1/0) 4.57 eV, (0/−1) 3.67 eV and (−1/−2) 2.59 eV below HSE06's conduction-band bottom. Not all of that study's levels are settled.", "At a charge of −2, it has 1 Si at 1.70 Å and 2 Hf at 2.02 to 2.09 Å, where O had 1 Si at 1.61 Å and 2 Hf at 2.13 to 2.26 Å. At a charge of −1, with one unpaired electron and 61% of the atoms' spin on one C, it has 1 Si at 1.75 Å and 2 Hf at 2.12 to 2.23 Å, where O had 1 Si at 1.61 Å and 2 Hf at 2.13 to 2.26 Å. At a charge of 0, with two unpaired electrons and 63% of the atoms' spin on one C, it has 1 Si at 1.78 Å and 2 Hf at 2.18 to 2.49 Å, where O had 1 Si at 1.61 Å and 2 Hf at 2.13 to 2.26 Å.", "At a charge of +2 it can rearrange, but the best such structure that was found misses being stable by 0.29 eV where it comes nearest: it has 2 O at 1.53 Å and 1 Hf at 2.16 Å, where O had 1 Si at 1.61 Å and 2 Hf at 2.13 to 2.26 Å (of which 1 Hf is now 3.47 Å away and 1 Si is now 1.91 Å away), and lies 1.1 Å off the site.", "The defect's own relaxation in DD-RSH-CAM gained 0.13 eV at +6, 0.08 eV at +5, 0.06 eV at +4, 0.06 eV at +3, 0.04 eV at +2, 0.12 eV at +1, 0.02 eV at 0, 0.01 eV at −1 and 0.02 eV at −2.", "At a charge of −1 the defect can capture a hole from the valence-band top, which frees 4.74 eV. The atoms then move, by 2.1 amu^½ Å in mass-weighted distance, and give 1.16 eV to phonons, so the emission peaks at 3.58 eV. Of that relaxation, 0.37 eV is the correction for the cell's size, mostly for the ions' polarisation beyond it. The motion and its forces are only those within the cell. By the forces that set off that motion, the phonons' mean energy is 74 meV, and so the Huang–Rhys factor is 16. That makes the band 0.69 eV wide at half its height in the cold, and 0.73 eV at 300 K. The two states' parabolas cross 2.8 eV up, which is the classical barrier to capture without light. Any error in DD-RSH-CAM's gap passes into these energies. Stiff modes rule the phonons' mean energy, so the Huang–Rhys factor is a lower bound. This hybrid's light, as it's calculated here, wasn't checked against measurement.", "At a charge of +6 the correction for the cell's size is 4.4 eV. It takes the charge as a point, and hasn't been tested here at so high a charge, so what rests on that state is less sure than usual.", "At a charge of +6 it has moved so far that it is really an interstitial beside a vacancy."]}, "run_times": ["HSE06 single point, with a search for lower states, in our DFT code (96 atoms): 19 s on one H200.", "HSE06 relaxation, with a search for lower states, in our DFT code (96 atoms): 14 s on one H200.", "HSE06 band edges of the host in our DFT code (12 atoms): 18 s on 16 vCPUs (AMD EPYC).", "HSE06 relaxation of the host's own cell in our DFT code (12 atoms): 39 s on 8 vCPUs (AMD EPYC).", "HSE06 band edges of the host in our DFT code (12 atoms): 88 s on 8 vCPUs (Intel Xeon).", "HSE06 relaxation, with a search for lower states, in our DFT code, 9 runs (96 atoms): 818 to 4,572 s each on 8 vCPUs (AMD EPYC, Intel Xeon).", "DD-RSH-CAM single point, with a search for lower states, in our DFT code (96 atoms): 42 s on one H200.", "DD-RSH-CAM relaxation, with a search for lower states, in our DFT code (96 atoms): 26 s on one H200.", "DD-RSH-CAM band edges of the host in our DFT code (12 atoms): 33 s on 16 vCPUs (AMD EPYC).", "DD-RSH-CAM relaxation of the host's own cell in our DFT code (12 atoms): 637 s on 8 vCPUs (Intel Xeon).", "DD-RSH-CAM band edges of the host in our DFT code (12 atoms): 148 s on 8 vCPUs (Intel Xeon).", "DD-RSH-CAM relaxation, with a search for lower states, in our DFT code, 9 runs (96 atoms): 1,566 to 5,642 s each on 8 vCPUs (AMD EPYC, Intel Xeon).", "HSE06 single point, with a search for lower states, in our DFT code (96 atoms): 650 s on 8 vCPUs (AMD EPYC).", "DD-RSH-CAM single point, with a search for lower states, in our DFT code (96 atoms): 2,055 s on 8 vCPUs (Intel Xeon).", "HSE06 single point of a reference in our DFT code, 2 runs (2 to 4 atoms): 10 to 24 s each on 8 vCPUs (AMD EPYC).", "r²SCAN single point, with a search for lower states, in our DFT code, 7 runs (96 atoms): 86 to 212 s each on 8 vCPUs (AMD EPYC, Intel Xeon).", "r²SCAN single point of a reference in our DFT code, 2 runs (2 to 4 atoms): 4 to 9 s each on 8 vCPUs (AMD EPYC).", "G₀W₀ of the host in our DFT code (12 atoms): 10 s on 16 vCPUs (AMD EPYC).", "G₀W₀ of a doped supercell in our DFT code, 3 runs (96 atoms): 77 to 241 s each on 16 vCPUs (AMD EPYC, Intel Xeon)."]}